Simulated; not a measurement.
{"formula": "K2CuNiO4", "space_group": "Fdd2", "property": "relaxed structure and formation energy", "method": {"name": "r²SCAN+U (U = 3 eV on Cu and 2.4 eV on Ni)", "program": "dft", "known_error": "On oxides, oxysalts and halides of mono- and divalent Cu in our tests, each left out of the fit of its elements' energies, it missed measured formation enthalpies by 0.02 eV per atom on average. Its competing phases and elements may have used any of our builds. Put on one zero, their energies agreed within 0.13 meV per atom in nine of ten, but about one magnetic run in fifty ended in another state."}, "notes": ["A learned potential took the relaxation's first steps, and DFT finished it. No distortion of lower symmetry was looked for, except any that an order of spins or orbitals brings, so the crystal may be unstable against one.", "The hull is built from a list of measured and predicted phases of these elements, in the same method. Most of those were relaxed by a learned potential and then loosely by DFT, which in a few left the potential's cell as it was.", "The energies of the metals with a U, and of O₂, F₂ and Cl₂, each have a shift that is fitted to measured formation enthalpies.", "A label such as K1 counts that element's sites, in the structure's order.", "The formation energy is relative to bcc K, Cu's fitted energy, Ni's fitted energy and O₂'s fitted energy.", "Our list of phases has no other structure of this formula, so none was compared.", "Its gap is called direct or indirect in the zone of the magnetic cell, which is twice as large as the crystal's primitive cell and folds its bands.", "In our tests on oxides, the gap in r²SCAN with a U missed measured ones by 0.5 eV on average, and was about as often too wide as too narrow.", "r²SCAN+U can choose the wrong magnetic order, or give one to a crystal that really has none.", "With a U, an order of the d orbitals can distort a crystal far more than it really does."], "caution": "Some of these results are doubtful; see the notes after them.", "structure": {"cell": {"a": 5.364, "b": 13.085, "c": 17.861}, "sites": [["K", "8a", 0, 0, 0], ["K", "8a", 0, 0, 0.3392], ["Cu", "8a", 0, 0, 0.1691], ["Ni", "8a", 0, 0, 0.6677], ["O", "16b", 0.0045, 0.3417, 0.9222], ["O", "16b", 0.0047, 0.3448, 0.4153]], "relaxed_in": "r²SCAN+U (U = 3 eV on Cu and 2.4 eV on Ni)", "before_relaxation": {"source": "a calculated one from the Alexandria database", "space_group": "Fddd", "origin_choice": 2, "cell": {"a": 5.411, "b": 13.199, "c": 18.211}, "sites": [["K", "16g", 0.125, 0.125, 0.2954], ["Cu", "8a", 0.125, 0.125, 0.125], ["Ni", "8b", 0.125, 0.125, 0.625], ["O", "32h", 0.1239, 0.2814, 0.8721]]}}, "values": {"formation_energy_eV_per_atom": -1.073, "energy_above_hull_meV_per_atom": 134, "band_gap_eV": 1.32, "gap_is_direct": true, "least_direct_gap_eV": 1.32, "density_g_per_cm3": 2.8, "volume_Å3_per_atom": 19.59, "magnetic_order": "antiferromagnetic", "kind_of_order_is_decided_in_this_method": true, "net_moment_μB_per_formula_unit": 0.0, "dimensions_of_bonding": 3, "is_polar": false, "nearest_neighbours_Å": {"Ni–O": 1.78, "Cu–O": 1.81, "K–O": 2.53}, "neighbours": {"K1": "4 O (2 at 2.53 and 2 at 3.46 Å, the nearest two 107° apart) and 1 Cu at 3.02 Å [KO₄, with angles of 63, 103, 107 and 142°; 4 more O at 3.57 to 3.64 Å]", "K2": "10 O (2 at 2.55 and 8 at 3.49 to 3.65 Å, the nearest two 109° apart) and 1 Cu at 3.04 Å", "Cu": "4 O (2 at 1.81 and 2 at 1.82 Å) [CuO₄ square, angles 85 to 95°]", "Ni": "4 O (2 at 1.78 and 2 at 1.85 Å) [NiO₄ square, angles 85 to 95°]", "O1": "1 Ni at 1.78 Å, 1 Cu at 1.82 Å (Ni–O–Cu 96°) and 5 K (1 at 2.55 and 4 at 3.49 to 3.68 Å)", "O2": "1 Cu at 1.81 Å, 1 Ni at 1.85 Å (Cu–O–Ni 94°) and 2 K at 2.53 and 3.46 Å"}, "shortest_distances_of_other_pairs_Å": {"Cu–Ni": 2.68, "K–Ni": 3.8, "K–K": 3.88}, "lowest_mixture_of_other_formulas": [{"formula": "K3Cu2O4", "space_group": "Cmcm", "share_of_atoms": 0.45, "formation_energy_eV_per_atom": -1.235, "structure_is_from": "the Materials Project"}, {"formula": "K3Ni5O10", "space_group": "P1", "share_of_atoms": 0.45, "formation_energy_eV_per_atom": -1.192, "structure_is_from": "our own calculations"}, {"formula": "KCuO2", "space_group": "Cmcm", "share_of_atoms": 0.1, "formation_energy_eV_per_atom": -1.143, "structure_is_from": "the Materials Project"}], "energy_above_that_mixture_meV_per_atom": 134}, "notes_on_the_results": {"notes": ["The crystal's structure is within 0.1 Å of space group Fddd.", "The crystal's relaxation began in space group Fddd with 16 atoms in the primitive cell, and didn't keep that symmetry.", "Through its 4 O, Cu shares edges with 2 Ni. Through its 4 O, Ni shares edges with 2 Cu. That count leaves out K.", "Occupations of the d shells' natural orbitals, out of 1 for each spin, with U = 3 eV on Cu and 2.4 eV on Ni: Cu, 1.00, 0.99 × 2, 0.97, 0.64 in both spins; Ni, majority 1.00 × 3, 0.96, 0.58 and minority 1.00 × 2, 0.96, 0.44, 0.23.", "The electrons with a U may settle in several states, and this is the lowest that a search found in this cell. The orbitals with a U have less symmetry than the starting structure, and the atoms were free to follow."]}, "run_times": {"relaxation_and_ground_state": ["The learned potential PET-OMat, first guess at the structure, which DFT may not use (16 atoms): 9 s on 4 vCPUs (AMD EPYC).", "r²SCAN+U single point, 12 runs (16 atoms): from 13 s (45 k-points, spin-polarised) to 54 s (32 k-points, spin-polarised) on 4 vCPUs, summing to 7.3 min.", "r²SCAN+U single point, 16 runs (spin-polarised): from 15 s (32 atoms, 20 k-points, light settings) to 8.8 min (64 atoms, 48 k-points) on 16 vCPUs, summing to 21 min.", "r²SCAN+U search for the lowest filling of the orbitals, 4 runs (spin-polarised, light settings): from 73 s to 5.3 min (both of those: 16 atoms, 12 k-points) on 4 vCPUs (Intel Xeon), summing to 10 min.", "r²SCAN+U relaxation, 6 runs (spin-polarised): from 16 s (16 atoms, 45 k-points, 2 steps) to 2.9 min (32 atoms, 96 k-points, 2 steps) on 16 vCPUs (Intel Xeon), summing to 5.2 min.", "r²SCAN+U single point with band energies, 2 runs (32 atoms, 96 k-points, spin-polarised): 4.1 min (bands at 77 k-points) and 4.3 min (bands at 53 k-points) on 16 vCPUs (Intel Xeon).", "Together these used 10 vCPU-hours."]}}